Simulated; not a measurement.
{"formula": "YAg2Si2", "space_group": "I4/mmm", "property": "surface energy and work function", "of": {"face": "(1 1 2)", "termination": "Si, with YAg2 at 0.55 Å beneath it as cut"}, "method": {"name": "r²SCAN on a slab", "program": "dft", "known_error": "In our r²SCAN tests, work functions were 0.2 eV too low on average and up to 0.7 (37 faces of 16 crystals), and five elements' mean surface energies within 21% of measurement; compounds' are untested."}, "notes": ["The surface stress is rough: in our test on one face of a metal, it went from 0.8 to 1.9 N/m with the mesh and the thickness.", "The cut breaks 11.2 Ag–Si (2.58 Å), 11.2 Y–Ag (3.39 Å), 11.2 Y–Si (3.14 Å) and 5.6 Ag–Ag (2.93 Å) bonds per nm², for the two new faces together.", "The slab is bare and stoichiometric. A learned potential (PET-OMat) chose its cut and starting positions, from which r²SCAN relaxed it. A reconstruction may have been missed, and no other thickness was tried."], "structure": {"cell": {"a": 4.137, "c": 10.733}, "sites": [["Y", "2a", 0, 0, 0], ["Ag", "4d", 0, 0.5, 0.25], ["Si", "4e", 0, 0, 0.3937]], "relaxed_in": "r²SCAN", "starting_structure": "a calculated one from the Materials Cloud three-dimensional crystals database, as copied in the data set Massive Atomic Diversity", "slab": {"atoms": 30, "thickness_A": 15.4, "surface_cell": {"a": 5.85, "b": 6.11, "gamma": 90.0}}}, "values": {"surface_energy_J_per_m2": 1.15, "work_function_eV": 4.35, "tensile_surface_stress_averaged_over_directions_N_per_m": 1.5, "outer_atoms_move_out_from_slab_middle_A": {"Si": 0.05}}, "ground_state": {"method": "r²SCAN", "program": "dft", "energy_above_hull_meV_per_atom": 0, "magnetic_order": "none"}, "run_times": {"this_property": ["The learned potential PET-OMat, first guess at the structure, which DFT may not use (5 atoms): 9 s on 4 vCPUs (AMD EPYC).", "The learned potential PET-OMat, screening and relaxations of candidate slabs, 3 runs (at most 112 atoms): from 33 s (1 face) to 91 s (12 faces) on 16 vCPUs, summing to 2.6 min.", "r²SCAN relaxation in a fixed cell, 5 runs (cell with vacuum): from 13 s (15 atoms, 81 k-points, 6 steps) to 63 s (40 atoms, 30 k-points, 5 steps) on 16 vCPUs (AMD EPYC), summing to 3.6 min.", "r²SCAN single point, 6 runs: from 16 s (10 atoms, 1,300 k-points) to 66 s (40 atoms, 63 k-points, cell with vacuum) on 16 vCPUs (AMD EPYC), summing to 4.2 min.", "r²SCAN single point, 4 runs: from 40 s (5 atoms, 2,548 k-points) to 56 s (5 atoms, 2,340 k-points) on 4 vCPUs (AMD EPYC), summing to 3.1 min.", "Together these used 3.0 vCPU-hours.", "These runs were for 5 cuts of its faces together."]}}